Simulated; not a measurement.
{"series": "Ir(CH2CHCHCH2)* → Ir(CH2CHCCH2)* + H*, on the clean faces of conductors", "what_changes": "the face", "about": "These values are gathered from the members' own records, and the series may have further members that aren't given here. A pair of members is compared in the methods that have both. The methods disagree on it if two put it in opposite orders, each by more than any stated margin, and it's otherwise too close to tell if one is within that margin. Signs are counted likewise. A percentage is null where the mean size is within the margin. Agreement between methods doesn't show that they're right.", "quantities": [{"quantity": "the reaction's energy, in eV", "methods_and_checks": ["Plane-wave PAW DFT. rev-vdW-DF2 made the structures and vibrations, from starts that learned potentials proposed, and r²SCAN+rVV10, optB88-vdW and RPBE are single points on those structures. optB88-vdW is close kin to rev-vdW-DF2, so their agreement shows little, and RPBE has no dispersion, so it binds large fragments too weakly. A star marks what is adsorbed. Each fragment is alone in its cell on a clean face, where a film that grows is crowded and rough. Energies are electronic, with no zero-point energy unless they say so. Against 9 binding energies of H, O and small molecules on Ru, Rh and Ir, derived from measurements, the mean absolute error was 0.33 eV (29% of the mean size) in rev-vdW-DF2, 0.49 (43%) in r²SCAN+rVV10, 0.33 (29%) in optB88-vdW and 0.29 (25%) in RPBE. In rev-vdW-DF2, all of them were too strong. RPBE's error is mostly that of NH₃ and two alkanes, which it binds too weakly or not at all. In rev-vdW-DF2, 7 differences between them of over 0.2 eV (0.61 on average) were 25% off, and 100% had the right sign. So rev-vdW-DF2 missed our pass mark (0.2 eV and 25%, with differences under 50% off and 85% right in sign). Trends between faces are barely tested. No measured case had a halogen, a precursor or a large ligand, or was on Mo or a compound. In all 26 whole reactions that were checked against tabulated enthalpies (of metal halides, carbonyls and RuO₄), all four methods put the way from the gaseous precursor to the film too far uphill, by a mean 1.6 to 1.9 eV a molecule (47% to 57% of the mean size). Their spread doesn't show this error, and how it's shared among the steps is unknown."], "members": [{"member": "Ir(111)", "rev-vdW-DF2": 0.17, "r²SCAN+rVV10": 0.08, "optB88-vdW": 0.24, "RPBE": 0.6}, {"member": "Ir(211)", "rev-vdW-DF2": 0.11, "r²SCAN+rVV10": 0.03, "optB88-vdW": 0.2, "RPBE": 0.27}], "agreement": {"margin": 0.05, "all methods but RPBE": {"on_each_member's_sign": {"agree": 1, "disagree": 0, "too_close_to_tell": 1}, "on_each_pair's_order": {"agree": 0, "disagree": 0, "too_close_to_tell": 1}}, "all methods": {"on_each_member's_sign": {"agree": 1, "disagree": 0, "too_close_to_tell": 1}, "on_each_pair's_order": {"agree": 0, "disagree": 0, "too_close_to_tell": 1}}, "r²SCAN+rVV10 against rev-vdW-DF2": {"on_each_member's_sign": {"agree": 1, "disagree": 0, "too_close_to_tell": 1}, "on_each_pair's_order": {"agree": 0, "disagree": 0, "too_close_to_tell": 1}, "mean_difference": -0.085, "mean_absolute_difference_as_percent_of_the_mean_size": 60.7, "mean_absolute_difference_in_changes_between_members_as_percent_of_their_mean_size": 16.7}, "optB88-vdW against rev-vdW-DF2": {"on_each_member's_sign": {"agree": 2, "disagree": 0}, "on_each_pair's_order": {"agree": 0, "disagree": 0, "too_close_to_tell": 1}, "mean_difference": 0.08, "mean_absolute_difference_as_percent_of_the_mean_size": 57.1, "mean_absolute_difference_in_changes_between_members_as_percent_of_their_mean_size": 33.3}, "RPBE against rev-vdW-DF2": {"on_each_member's_sign": {"agree": 2, "disagree": 0}, "on_each_pair's_order": {"agree": 1, "disagree": 0}, "mean_difference": 0.295, "mean_absolute_difference_as_percent_of_the_mean_size": 210.7, "mean_absolute_difference_in_changes_between_members_as_percent_of_their_mean_size": 450.0}}}, {"quantity": "the barrier, as the rise from the reactants to the highest of them, the top and the products, in eV", "methods_and_checks": ["Plane-wave PAW DFT. rev-vdW-DF2 made the structures and vibrations, from starts that learned potentials proposed, and r²SCAN+rVV10, optB88-vdW and RPBE are single points on those structures. optB88-vdW is close kin to rev-vdW-DF2, so their agreement shows little, and RPBE has no dispersion, so it binds large fragments too weakly. A star marks what is adsorbed. Each fragment is alone in its cell on a clean face, where a film that grows is crowded and rough. Energies are electronic, with no zero-point energy unless they say so. Against 15 barriers of small molecules on Ru, Rh, Ir and NiAl, derived from measurements (three are those of functionals that match molecular beams, one of them RPBE), the mean absolute error was 0.41 eV (46% of the mean size) in rev-vdW-DF2, 0.50 (55%) in r²SCAN+rVV10, 0.35 (39%) in optB88-vdW and 0.16 (18%) in RPBE. On average rev-vdW-DF2 put the 7 from the gas 0.56 eV (77%) too low, the 5 splittings on the surface 0.29 eV (31%) too low and the 3 recombinations 0.28 eV (22%) too high. In rev-vdW-DF2, 29 differences between them of over 0.2 eV (0.87 on average) were 58% off, and 86% had the right sign. So rev-vdW-DF2 missed our pass mark (0.2 eV and 25%, with differences under 50% off and 85% right in sign). RPBE met it. Trends between faces are barely tested. No measured case had a halogen, a precursor or a large ligand, or was on Mo or a silicide. In all 26 whole reactions that were checked against tabulated enthalpies (of metal halides, carbonyls and RuO₄), all four methods put the way from the gaseous precursor to the film too far uphill, by a mean 1.6 to 1.9 eV a molecule (47% to 57% of the mean size). Their spread doesn't show this error, and how it's shared among the steps is unknown."], "members": [{"member": "Ir(111)", "rev-vdW-DF2": 0.85, "r²SCAN+rVV10": 0.79, "optB88-vdW": 1.0, "RPBE": 1.35}, {"member": "Ir(211)", "rev-vdW-DF2": 0.75, "r²SCAN+rVV10": 0.71, "optB88-vdW": 0.86, "RPBE": 0.92}], "agreement": {"margin": 0.05, "all methods but RPBE": {"on_each_member's_sign": {"agree": 2, "disagree": 0}, "on_each_pair's_order": {"agree": 1, "disagree": 0}}, "all methods": {"on_each_member's_sign": {"agree": 2, "disagree": 0}, "on_each_pair's_order": {"agree": 1, "disagree": 0}}, "r²SCAN+rVV10 against rev-vdW-DF2": {"on_each_member's_sign": {"agree": 2, "disagree": 0}, "on_each_pair's_order": {"agree": 1, "disagree": 0}, "mean_difference": -0.05, "mean_absolute_difference_as_percent_of_the_mean_size": 6.2, "mean_absolute_difference_in_changes_between_members_as_percent_of_their_mean_size": 20.0}, "optB88-vdW against rev-vdW-DF2": {"on_each_member's_sign": {"agree": 2, "disagree": 0}, "on_each_pair's_order": {"agree": 1, "disagree": 0}, "mean_difference": 0.13, "mean_absolute_difference_as_percent_of_the_mean_size": 16.2, "mean_absolute_difference_in_changes_between_members_as_percent_of_their_mean_size": 40.0}, "RPBE against rev-vdW-DF2": {"on_each_member's_sign": {"agree": 2, "disagree": 0}, "on_each_pair's_order": {"agree": 1, "disagree": 0}, "mean_difference": 0.335, "mean_absolute_difference_as_percent_of_the_mean_size": 41.9, "mean_absolute_difference_in_changes_between_members_as_percent_of_their_mean_size": 330.0}}}]}